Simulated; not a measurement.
{"material": "amorphous SiO₂/largely crystalline HfO₂ with an oxide layer of 50% Sc and 50% Tc", "family": "dipole layers between amorphous silica and largely crystalline hafnia", "design": {"dopant": "Sc", "codopant": "Tc", "share": 50}, "added_cations_1e14_per_cm2": {"Sc": 3.63, "Tc": 3.63}, "method": "Learned potentials made this structure. NEP89 quenched the two films, and PET-MAD relaxed them, and then, with every mass set to 25 u, melted the middle of the stack at 5000 K, held it at 3200 K for 4.5 ps, cooled it to 1400 K in 9 ps and then to 100 K, and relaxed it. r²SCAN at 500 eV (PAW, Γ point, dipole correction) then relaxed it for up to 12 steps, towards 0.12 eV/Å. Atoms tagged 0 stayed where the potentials put them, and those tagged 2 moved as one body. The undoped stacks' and crystalline oxides' values were calculated beforehand in the DFT code, with the same PAW files. A threshold shift is the vacuum step of a blank, which is the same stack with a layer of HfO₂, less this stack's. In trials with Tc alone, no chain of bonds joined the silica to the hafnia in 8 of 11 cells. The shift of such a cell is that of two separate faces with the oxide between them, and not of a bonded gate stack.", "check_against_measurements": "This method missed its check: for six elements, differences between mean shifts were 0.32 V off, where 0.25 was allowed and predicting no change gives 0.44. That supports a large change's direction, and not its size. The other quantities are unchecked. Measured with Sc alone, in other stacks: −0.05 V for a whole film of its oxide, with fixed charge taken out (Adachi et al., ECS Transactions 11(4), 157, 2007). No measured shift was compared for Tc.", "limits": "There is no silicon channel, gate metal or fixed charge, and the layer was put at the interface by hand. The potentials have no explicit long-range electrostatics. PET-MAD's energies favour large dipoles more than r²SCAN's do, so it probably exaggerates differences between layers. The slab's free faces can set its gap. The melt's height is fixed by an assumed volume for each oxide, which the added thickness mostly repeats.", "note": "This is one small glass. Its step scatters from glass to glass by 0.6 to 1.2 V, depending on the layer, so only the mean of many is a prediction. A state's shares are as the DFT code divides it among the atoms, and another division would give other shares.", "zero_of_the_shifts": "The blank only adds HfO₂ to HfO₂, which should shift nothing, yet its vacuum step lies 0.26 ± 0.05 V from that of the stack with no layer, for an unknown cause. So the zero of these shifts is unsure by about that much, and those from the blank were mostly more negative than the measured ones. This layer's mean shift is negative from the blank and positive from the stack with no layer, so the calculation doesn't show which way it moves a threshold.", "threshold_shift_of_all_cells_V": {"mean": -0.241, "standard_error": 0.084, "cells": 105, "mean_from_the_stack_with_no_layer": 0.039}, "left_out_of_the_mean_because": "the gap was under 0.2 eV", "r2SCAN": {"vacuum_step_hafnia_less_silica_eV": -1.942, "slab_gap_eV": 0.02, "highest_filled_state_shares": {"Si": 0.05, "O": 0.95, "Hf": 0.0, "Tc": 0.0, "Sc": 0.0}, "lowest_empty_state_shares": {"Si": 0.01, "O": 0.46, "Hf": 0.01, "Tc": 0.5, "Sc": 0.03}, "threshold_shift_V": 1.321, "largest_force_left_eV_per_angstrom": 0.117, "dopants": {"Sc": {"effective_coordination_number": 4.91, "oxygen_bond_angstrom": 2.081, "share_of_its_oxygens_on_Si": 0.61, "share_of_its_oxygens_on_Hf": 0.11}, "Tc": {"effective_coordination_number": 3.91, "oxygen_bond_angstrom": 1.721, "share_of_its_oxygens_on_Si": 0.19, "share_of_its_oxygens_on_Hf": 0.12}}, "Si_O_Si_bridges": 39, "oxygens_on_one_Si": 18, "O_O_bonds": 0}, "structure_from_the_learned_potentials": {"cell_angstrom": [10.5, 10.5, 31.0], "elements": "Si O O Si Si O O O O Si O O O Si O Si O Si O O O O Si O Si Si Si Si O O Si O O O Si Si Si Si O O O O Si O O O Si O O O O O O O O Si O O O O O O O O O Si O Si O Si O Si O O O Hf O O Hf O Hf Hf Hf O O Hf Hf O Hf O O O Hf O Hf O O O O O Hf Hf O O Hf O Hf O O O O O O Hf Hf O O Hf O O O O O Hf O Hf O O O Hf O Hf O O O Hf Hf O O Hf O O O O O O O O O O O Tc O O O O Sc Sc O O Sc Tc O O Sc O O Tc O O Tc O", "tags": "0111101011101010110111000111001100110100100001010011111111011110001000012122112121212112222112111121222122111121111221221211222222122112121121211111111111111111111111111111", "positions_angstrom": [[6.169, 8.598, 8.693], [5.788, 9.692, 18.192], [9.525, 3.206, 9.912], [10.088, 0.666, 14.247], [7.515, 6.044, 18.165], [3.147, 6.063, 6.934], [2.119, 4.836, 11.064], [7.966, 6.501, 6.19], [5.274, 8.0, 9.852], [9.662, 6.568, 11.826], [6.934, 1.153, 19.662], [3.481, 0.656, 8.353], [7.244, 0.035, 11.982], [1.668, 5.991, 7.624], [8.663, 7.416, 10.914], [1.436, 3.488, 6.324], [2.494, 3.019, 15.414], [5.607, 4.041, 14.926], [7.749, 8.847, 8.884], [1.076, 9.097, 16.25], [5.202, 0.873, 10.45], [3.226, 7.263, 11.316], [9.06, 3.06, 6.67], [9.16, 4.525, 7.314], [2.323, 1.757, 8.541], [8.616, 3.786, 11.15], [5.816, 4.912, 11.815], [2.001, 6.407, 10.703], [2.502, 4.258, 5.311], [5.231, 5.897, 5.534], [9.075, 8.09, 9.433], [7.154, 4.486, 10.985], [0.892, 1.212, 9.062], [1.892, 6.64, 9.103], [4.77, 7.725, 11.327], [8.581, 0.896, 11.687], [6.396, 6.218, 6.677], [3.128, 3.564, 11.049], [6.425, 4.864, 7.615], [9.197, 1.808, 7.704], [9.471, 4.963, 11.889], [5.918, 7.503, 7.533], [6.14, 3.351, 7.038], [2.119, 2.193, 6.988], [5.834, 2.175, 8.107], [2.909, 2.815, 9.62], [3.899, 4.96, 5.961], [4.96, 9.146, 12.081], [10.445, 3.09, 5.73], [4.702, 3.563, 6.288], [4.619, 4.213, 11.002], [5.185, 0.898, 13.232], [0.685, 6.914, 11.49], [8.293, 2.468, 12.064], [5.672, 6.526, 11.925], [5.607, 0.133, 11.864], [8.881, 2.441, 18.356], [9.014, 0.728, 10.151], [7.493, 2.953, 6.155], [7.989, 6.432, 19.664], [9.578, 9.598, 14.793], [10.394, 8.95, 9.454], [9.409, 7.137, 13.381], [9.209, 6.753, 8.521], [0.376, 6.528, 6.703], [5.028, 0.92, 8.772], [6.421, 9.608, 15.434], [9.854, 1.72, 9.186], [5.696, 10.062, 8.272], [9.309, 6.097, 7.073], [1.32, 4.409, 7.684], [7.893, 1.163, 18.298], [7.451, 10.066, 23.871], [4.816, 5.058, 15.892], [2.197, 2.331, 25.636], [5.702, 3.702, 24.161], [7.305, 7.413, 17.202], [3.898, 3.436, 20.052], [3.953, 6.286, 25.264], [5.674, 8.672, 22.059], [2.201, 3.701, 24.164], [5.64, 10.015, 20.436], [9.2, 8.952, 24.164], [9.282, 8.637, 22.002], [5.704, 5.14, 25.687], [7.407, 2.18, 21.514], [2.256, 9.979, 20.382], [7.45, 7.54, 23.68], [0.453, 6.287, 25.264], [0.448, 7.539, 23.679], [9.201, 7.582, 25.637], [5.757, 0.934, 21.883], [9.423, 9.861, 20.186], [5.703, 10.39, 25.687], [0.472, 7.249, 21.544], [8.747, 10.29, 18.352], [5.775, 6.216, 21.5], [8.588, 4.997, 17.664], [2.198, 7.58, 25.639], [1.392, 8.011, 13.967], [2.2, 8.951, 24.165], [7.453, 6.287, 25.263], [3.946, 7.539, 23.68], [0.999, 1.329, 17.095], [0.451, 1.038, 25.262], [0.451, 10.065, 23.873], [2.148, 4.692, 20.317], [5.618, 3.454, 22.019], [5.999, 5.432, 18.358], [7.128, 3.601, 15.355], [0.447, 2.289, 23.677], [4.574, 7.768, 16.714], [9.197, 6.091, 21.773], [9.304, 4.691, 20.271], [7.544, 7.43, 21.545], [9.201, 10.39, 25.687], [3.944, 2.289, 23.678], [5.52, 4.647, 20.306], [0.453, 4.816, 23.874], [2.202, 10.389, 25.688], [0.489, 5.893, 19.958], [5.698, 2.332, 25.633], [7.451, 8.982, 20.27], [3.96, 7.318, 21.527], [2.204, 5.139, 25.689], [3.952, 1.038, 25.262], [9.198, 2.332, 25.633], [3.951, 4.815, 23.874], [5.699, 7.582, 25.635], [9.201, 3.703, 24.161], [2.259, 6.124, 21.765], [7.452, 1.038, 25.26], [3.95, 10.065, 23.874], [9.223, 3.414, 21.967], [3.814, 5.94, 19.714], [5.7, 8.953, 24.163], [3.918, 2.045, 21.589], [7.447, 2.291, 23.677], [10.205, 6.968, 15.966], [0.427, 2.02, 21.513], [9.202, 5.14, 25.687], [0.574, 0.625, 20.015], [7.452, 4.818, 23.871], [2.189, 3.45, 21.991], [4.014, 8.68, 20.106], [2.93, 2.618, 12.342], [0.535, 8.614, 20.049], [8.972, 1.622, 14.954], [3.398, 0.3, 15.748], [5.751, 4.467, 13.373], [9.784, 0.451, 12.665], [6.056, 8.705, 16.831], [4.934, 2.553, 15.0], [7.081, 1.397, 16.901], [2.56, 9.97, 18.233], [9.055, 0.926, 21.481], [4.205, 5.893, 17.546], [8.687, 3.209, 16.56], [0.055, 4.043, 16.058], [0.484, 3.425, 20.054], [6.699, 1.469, 14.961], [1.958, 10.498, 16.696], [2.19, 0.916, 21.882], [2.373, 4.792, 17.708], [3.351, 1.61, 13.948], [2.229, 8.659, 22.012], [7.379, 3.821, 20.219], [1.735, 4.375, 16.081], [3.948, 0.677, 20.1], [2.056, 5.662, 15.068], [10.378, 7.992, 14.649], [1.166, 0.82, 14.489]]}, "structure_after_r2SCAN": {"cell_angstrom": [10.5, 10.5, 31.0], "elements": "Si O O Si Si O O O O Si O O O Si O Si O Si O O O O Si O Si Si Si Si O O Si O O O Si Si Si Si O O O O Si O O O Si O O O O O O O O Si O O O O O O O O O Si O Si O Si O Si O O O Hf O O Hf O Hf Hf Hf O O Hf Hf O Hf O O O Hf O Hf O O O O O Hf Hf O O Hf O Hf O O O O O O Hf Hf O O Hf O O O O O Hf O Hf O O O Hf O Hf O O O Hf Hf O O Hf O O O O O O O O O O O Tc O O O O Sc Sc O O Sc Tc O O Sc O O Tc O O Tc O", "tags": "0111101011101010110111000111001100110100100001010011111111011110001000012122112121212112222112111121222122111121111221221211222222122112121121211111111111111111111111111111", "positions_angstrom": [[6.169, 8.598, 8.693], [6.054, 9.695, 17.947], [9.561, 3.196, 9.929], [10.209, 0.698, 14.114], [7.77, 6.052, 17.915], [3.147, 6.063, 6.934], [2.143, 4.855, 11.062], [7.966, 6.501, 6.19], [5.279, 8.004, 9.854], [9.675, 6.555, 11.834], [7.234, 1.113, 19.423], [3.481, 0.656, 8.353], [7.309, -0.018, 11.966], [1.668, 5.991, 7.624], [8.661, 7.384, 10.921], [1.436, 3.488, 6.324], [2.646, 3.114, 15.166], [5.715, 4.014, 14.805], [7.749, 8.847, 8.884], [1.09, 9.22, 16.119], [5.241, 0.86, 10.44], [3.234, 7.287, 11.317], [9.06, 3.06, 6.67], [9.16, 4.525, 7.314], [2.323, 1.757, 8.541], [8.632, 3.783, 11.143], [5.846, 4.914, 11.714], [2.016, 6.422, 10.699], [2.502, 4.258, 5.311], [5.231, 5.897, 5.534], [9.06, 8.075, 9.443], [7.193, 4.498, 10.897], [0.892, 1.212, 9.062], [1.892, 6.64, 9.103], [4.783, 7.724, 11.328], [8.607, 0.887, 11.636], [6.396, 6.218, 6.677], [3.169, 3.605, 10.979], [6.425, 4.864, 7.615], [9.197, 1.808, 7.704], [9.465, 4.949, 11.928], [5.918, 7.503, 7.533], [6.14, 3.351, 7.038], [2.119, 2.193, 6.988], [5.834, 2.175, 8.107], [2.918, 2.847, 9.571], [3.899, 4.96, 5.961], [5.002, 9.137, 12.092], [10.445, 3.09, 5.73], [4.702, 3.563, 6.288], [4.648, 4.267, 10.866], [5.291, 0.928, 13.164], [0.691, 6.903, 11.483], [8.266, 2.448, 12.027], [5.688, 6.518, 11.912], [5.672, 0.105, 11.828], [9.122, 2.414, 18.048], [8.978, 0.716, 10.092], [7.493, 2.953, 6.155], [8.257, 6.423, 19.411], [9.633, 9.649, 14.669], [10.37, 8.949, 9.486], [9.474, 7.146, 13.398], [9.209, 6.753, 8.521], [0.376, 6.528, 6.703], [5.028, 0.92, 8.772], [6.588, 9.543, 15.157], [9.854, 1.72, 9.186], [5.696, 10.062, 8.272], [9.309, 6.097, 7.073], [1.32, 4.409, 7.684], [8.15, 1.124, 18.032], [7.746, 10.005, 23.606], [4.921, 5.07, 15.717], [2.492, 2.27, 25.372], [5.996, 3.641, 23.896], [7.565, 7.423, 16.948], [4.184, 3.41, 19.786], [4.248, 6.224, 24.999], [5.961, 8.619, 21.793], [2.496, 3.64, 23.899], [5.929, 9.981, 20.19], [9.495, 8.891, 23.899], [9.569, 8.596, 21.728], [5.998, 5.079, 25.423], [7.697, 2.14, 21.253], [2.542, 9.941, 20.135], [7.744, 7.479, 23.415], [0.748, 6.226, 24.999], [0.743, 7.478, 23.415], [9.495, 7.521, 25.372], [6.044, 0.89, 21.631], [9.707, 9.831, 19.92], [5.997, 10.329, 25.422], [0.753, 7.21, 21.281], [9.034, 10.27, 18.082], [6.06, 6.17, 21.227], [8.838, 5.009, 17.405], [2.493, 7.519, 25.374], [1.46, 8.093, 13.848], [2.495, 8.89, 23.9], [7.747, 6.226, 24.998], [4.24, 7.478, 23.416], [1.342, 1.463, 16.965], [0.746, 0.977, 24.997], [0.746, 10.004, 23.609], [2.421, 4.65, 20.082], [5.909, 3.41, 21.745], [6.256, 5.449, 18.107], [7.247, 3.62, 15.204], [0.742, 2.228, 23.413], [4.799, 7.784, 16.506], [9.471, 6.05, 21.515], [9.586, 4.664, 20.013], [7.824, 7.395, 21.285], [9.496, 10.329, 25.422], [4.239, 2.228, 23.413], [5.815, 4.602, 20.043], [0.747, 4.755, 23.61], [2.496, 10.328, 25.423], [0.768, 5.86, 19.706], [5.993, 2.271, 25.368], [7.732, 8.952, 20.007], [4.242, 7.273, 21.27], [2.498, 5.078, 25.424], [4.246, 0.977, 24.997], [9.493, 2.271, 25.368], [4.246, 4.754, 23.609], [5.993, 7.52, 25.371], [9.496, 3.642, 23.897], [2.541, 6.074, 21.513], [7.746, 0.977, 24.995], [4.245, 10.004, 23.609], [9.507, 3.37, 21.701], [4.082, 5.909, 19.473], [5.995, 8.892, 23.898], [4.207, 2.005, 21.321], [7.741, 2.23, 23.412], [10.41, 7.04, 15.925], [0.715, 1.978, 21.251], [9.497, 5.079, 25.422], [0.864, 0.588, 19.761], [7.747, 4.756, 23.607], [2.475, 3.396, 21.726], [4.308, 8.634, 19.841], [3.023, 2.647, 12.259], [0.821, 8.579, 19.79], [9.12, 1.688, 14.792], [3.54, 0.235, 15.52], [5.791, 4.369, 13.233], [9.879, 0.483, 12.539], [6.29, 8.693, 16.601], [5.057, 2.531, 14.96], [7.244, 1.319, 16.698], [2.78, 9.923, 17.99], [9.343, 0.887, 21.218], [4.419, 5.935, 17.382], [8.893, 3.248, 16.303], [0.242, 4.167, 15.77], [0.762, 3.39, 19.794], [6.821, 1.475, 14.794], [2.122, 10.541, 16.514], [2.484, 0.869, 21.623], [2.547, 4.868, 17.44], [3.472, 1.629, 13.837], [2.522, 8.605, 21.745], [7.667, 3.783, 19.943], [1.919, 4.496, 15.805], [4.24, 0.64, 19.836], [2.239, 5.77, 14.778], [10.48, 8.06, 14.595], [1.281, 0.838, 14.377]]}, "run_times": ["melt and quench of 2 cells with the learned potential PET-MAD, 64 runs (172 atoms): 2,296 to 7,483 s each on 4 vCPUs (AMD EPYC, Intel Xeon).", "r²SCAN relaxation, 128 runs (172 atoms): 174 to 1,281 s each on 16 vCPUs (AMD EPYC, Intel Xeon).", "HSE06 single point, 4 runs (172 atoms): 741 to 2,002 s each on 16 vCPUs (AMD EPYC, Intel Xeon)."]}